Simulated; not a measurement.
{"formula": "Ni(NH3)2Br2", "space_group": "C2/m", "property": "band gap and magnetic moments under pressure", "method": {"name": "r²SCAN+U+rVV10 (U = 2.4 eV on Ni), from cells of slightly less and more volume with the shape and atoms relaxed, at 0 K", "program": "dft", "known_error": "In our tests of r²SCAN on nine mostly stiff crystals without moments, the gap's dE/d ln V was on average 1.0 eV from the measured one and its dE/dP 7 meV per GPa, though a soft crystal's error per GPa can be many times that, and those tests say nothing of a magnet's slopes."}, "notes": ["Its molecules, chains or layers are only weakly bound to one another, so the modulus, and any slope per GPa, is rough.", "The remaining notes are on the crystal's structure and ground state.", "In our tests on oxides of divalent Mn or Ni, the gap in r²SCAN with a U was mostly too narrow, by up to 1.8 eV.", "r²SCAN+U+rVV10 can choose the wrong magnetic order, or give one to a crystal that really has none."], "caution": "Some of these results are doubtful; see the notes after them.", "values": {"gap_slope_with_pressure_meV_per_GPa": -31.8, "gap_slope_with_log_volume_eV": 0.7, "least_direct_gap_slope_with_log_volume_eV": 0.58, "log_moment_slope_with_log_volume": 0.03, "hydrostatic_bulk_modulus_GPa": 22.0}, "structure": {"cell": {"a": 8.286, "b": 8.116, "c": 3.833, "beta": 91.07}, "sites": [["Ni", "2a", 0, 0, 0], ["N", "4i", 0.2452, 0, 0.0048], ["H", "4i", 0.2922, 0, 0.7617], ["H", "8j", 0.207, 0.3995, 0.8709], ["Br", "4h", 0, 0.2238, 0.5]], "relaxed_in": "r²SCAN+U+rVV10 (U = 2.4 eV on Ni)", "starting_structure": "a calculated one from the Alexandria database"}, "ground_state": {"method": "r²SCAN+U+rVV10", "program": "dft", "energy_above_hull_meV_per_atom": 0, "band_gap_eV": 2.86, "magnetic_order": "antiferromagnetic"}, "notes_on_the_results": {"notes": ["With 2% less and more volume (steps of 0.02 in ln V), and the shape and atoms relaxed, in the same magnetic order, the pressure changes by +0.47 and −0.41 GPa, which is a bulk modulus of 22.0 GPa. Each 1% of volume changes a by 0.37%, b by 0.44% and c by 0.19%, and the angles too.", "The r²SCAN+U+rVV10 gap changes by −14 meV when squeezed and by +14 meV when stretched, so dE/d ln V is 0.70 eV and dE/dP is −31.8 meV per GPa.", "The least direct gap changes by −12 meV when squeezed and by +12 meV when stretched, so its dE/d ln V is 0.58 eV and its dE/dP is −26.5 meV per GPa.", "The integral of the spin density's size, which is 0.19 μB per atom, changes by −0.06% when squeezed and by +0.05% when stretched, so d ln m/d ln V is 0.03.", "A slope of under 1 eV in the volume is within the method's error, so even its sign is unsure.", "The remaining notes are on the crystal's structure and ground state.", "The lowest calculated mixture of competing phases rests on the fitted energy of Ni, with which that metal's compounds are usually off by 0.1 eV for each of its atoms, and seldom by over 0.3. Alloys and other metal-rich compounds of Ni are left out in r²SCAN+U+rVV10, and one of them might lower the mixture."]}, "run_times": {"this_property": ["r²SCAN+U+rVV10 relaxation in a fixed cell, 7 runs (22 atoms, 160 k-points, spin-polarised): from 8 s (2 steps) to 47 s (6 steps) on 16 vCPUs, summing to 3.6 min.", "r²SCAN+U+rVV10 single point with band energies, 3 runs (22 atoms, 160 k-points, bands at 67 k-points, spin-polarised): 8 to 29 s each on 16 vCPUs, summing to 54 s.", "Together these used 72 vCPU-minutes."]}}